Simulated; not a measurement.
{"step": "CH2* → CH* + H*", "covered_by": "CH*, 8 in the cell, or 7.8 a nm²", "face": "Ir(111)", "about": "Part of a network of reactions for the thermal atomic layer deposition of Ir on itself. The slab was cut from the crystal at rev-vdW-DF2's lattice (a = 3.859 Å), and is 11.1 Å thick, with its lowest 67% of atoms held. In rev-vdW-DF2's tests of this slab with Cl, CO and an adatom, a finer k-mesh than the energies' moved an energy of adsorption by up to 0.02 eV (1.0%), a wider cell (where the site was the same) by 0.05 eV (2.3%), and more held layers by 0.06 eV (2.9%), where the percentages are of those energies' mean size.", "method": "Plane-wave PAW DFT in our DFT code. rev-vdW-DF2 made the structures and vibrations, from starts that learned potentials proposed, and r²SCAN+rVV10, optB88-vdW and RPBE are single points on those structures. optB88-vdW is close kin to rev-vdW-DF2, so their agreement shows little. RPBE has no dispersion, so it binds large fragments too weakly, to the slab and to each other. A star marks what is adsorbed. Energies are electronic, with no zero-point energy unless they say so. PET-MAD ran with D3 dispersion. The slab is Ir96, with its lowest 64 atoms held, in a cell of 1.03 nm² by 27.5 Å, with a dipole correction. Its k-mesh is 2×2 shifted for structures and 3×3 shifted for energies, which are extrapolated from a Gaussian smearing of 0.2 eV. Each energy had a search for lower electronic states. rev-vdW-DF2's also tested for a magnet, and the other methods have spin only where it found one. In a bond or a structure the slab's atoms are marked (s) and the layer's (l), and z is from the slab's highest atom under the layer alone. Atoms count as bonded within 1.22 times the sum of their covalent radii plus 0.1 Å, and hollows of different stacking aren't told apart. Wavenumbers are with the slab held still, so by the reduced mass the stretch of a bond to one of its atoms is too low, by up to about half where that atom is much the lighter. The layer is held still too, so the stretch of a heavy atom's bond to one of its light atoms can be several times too low. The layer's copies are spectators, and whatever the equation names is added to them. Every structure has that same count, which stay whole on the slab but are arranged anew, and its energy is taken against the layer alone, as its own search arranged it, which needn't be the lowest way. What is added can squeeze the spectators into the rest of a small cell, which can cost more than on a wide face at this coverage. Only a metal atom that is added, bare or in a complex, may bond to spectators, and not if one of its ligands is their like. Any other bond to one counts as another species, and so as another step. Whether such a layer would form, or last at a process's temperature, isn't tested here. Each reactant and product is at its lowest found, in a cell of its own with the whole layer.", "the_layer_alone_in_rev-vdW-DF2": {"copies_by_their_bonds": {"C to 3 Ir": 8}}, "search": "The learned potential PET-MAD began 18 scans and 40 guesses with the bonds half made, tried tops in 64 further arrangements of the spectators, and refined the lowest. DFT tried 3 of its lowest paths, and a lower one may exist. Moves between sites, of the spectators too, are taken to be faster than the step.", "known_errors": ["Against 15 barriers of small molecules on Ru, Rh, Ir and NiAl, derived from measurements (three are those of functionals that match molecular beams, one of them RPBE), the mean absolute error was 0.41 eV (46% of the mean size) in rev-vdW-DF2, 0.50 (55%) in r²SCAN+rVV10, 0.35 (39%) in optB88-vdW and 0.16 (18%) in RPBE. On average rev-vdW-DF2 put the 7 from the gas 0.56 eV (77%) too low, the 5 splittings on the surface 0.29 eV (31%) too low and the 3 recombinations 0.28 eV (22%) too high. In rev-vdW-DF2, 29 differences between them of over 0.2 eV (0.87 on average) were 58% off, and 86% had the right sign. So rev-vdW-DF2 missed our pass mark (0.2 eV and 25%, with differences under 50% off and 85% right in sign). RPBE met it. Trends between faces are barely tested. No measured case had a halogen, a precursor or a large ligand, or was on Mo or a silicide.", "That check is of clean faces. Among spectators only two values were checked, water's binding among O on Ru and CO's barrier to burning among O on Rh (with 0.44 of a layer, against the measured 0.5), and the mean absolute error was 0.18 eV (20% of the mean size) in rev-vdW-DF2, 0.33 (37%) in r²SCAN+rVV10, 0.18 (21%) in optB88-vdW and 0.27 (30%) in RPBE. These are too few for a pass.", "A lower arrangement may exist. A fragment that is no step's reactant has seldom had such a start.", "Of 161 random states and tops on covered faces, a search twice as long from another seed found one lower by over 0.1 eV for 29 (18%), by 1.12 eV at most, and only a higher one for 25. It found one for 1 of the 2 that had none.", "In 14 random cases with no spin in the narrower cells, VASP's r²SCAN+rVV10 gave the saddles' heights over their two ends within 0.008 eV of this program's on average (1.0% of their mean size), and 0.04 eV at worst."], "outcome": "The top is a saddle that was converged on DFT's forces, with a negative curvature along its mode. DFT relaxations from its two sides gave the structures before and after it. Those could stop at 0.05 eV/Å, so either may be a shelf and no true minimum.", "top_above_the_reactants_eV": {"covered": {"rev-vdW-DF2": 0.28, "r²SCAN+rVV10": 0.21, "optB88-vdW": 0.4, "RPBE": 0.33, "range": "0.19 eV, 62% of their mean size (0.19 eV without RPBE)"}, "clean": {"rev-vdW-DF2": 0.07, "r²SCAN+rVV10": 0.06, "optB88-vdW": 0.11, "RPBE": 0.1}}, "top_above_the_products_eV": {"covered": {"rev-vdW-DF2": 0.53, "r²SCAN+rVV10": 0.54, "optB88-vdW": 0.54, "RPBE": 0.47, "range": "0.07 eV, 13% of their mean size (0.01 eV without RPBE)"}, "clean": {"rev-vdW-DF2": 0.82, "r²SCAN+rVV10": 0.91, "optB88-vdW": 0.78, "RPBE": 0.77}}, "reaction_energy_eV": {"covered": {"rev-vdW-DF2": -0.25, "r²SCAN+rVV10": -0.33, "optB88-vdW": -0.14, "RPBE": -0.15, "range": "0.19 eV, 87% of their mean size (0.19 eV without RPBE)", "signs": "agree"}, "clean": {"rev-vdW-DF2": -0.74, "r²SCAN+rVV10": -0.85, "optB88-vdW": -0.67, "RPBE": -0.67}}, "rise_of_the_top_from_the_clean_face_eV": {"rev-vdW-DF2": 0.51, "r²SCAN+rVV10": 0.47, "optB88-vdW": 0.58, "RPBE": 0.59, "range": "0.12 eV, 22% of their mean size (0.11 eV without RPBE)", "signs": "agree"}, "rates": {"about": "By transition-state theory, at kT/h over the highest in free energy of the top and the two sides, with no tunnelling, diffusion or count of equivalent paths. Where two fragments meet, a constant is per site, and is to be multiplied by both coverages. The adsorbate's atoms vibrate harmonically on a rigid slab, with imaginary modes and those under 50 cm⁻¹ raised to that, which understates the entropy of what is loosely bound. They leave out the layer's own vibrations and the entropy of its arrangements.", "°C": [200, 300, 400], "forward": {"rev-vdW-DF2_zero_point_change_to_the_top_eV": -0.13, "rev-vdW-DF2_prefactor_over_the_top_at_300_°C_per_s": "7.3e+12", "log10_rate_constant_per_s": {"rev-vdW-DF2": [11.2, 11.5, 11.8], "r²SCAN+rVV10": [12.0, 12.2, 12.3], "optB88-vdW": [9.9, 10.5, 10.9], "RPBE": [10.7, 11.1, 11.4], "range": [2.1, 1.7, 1.4], "range_without_RPBE": [2.1, 1.7, 1.4]}}, "backward": {"rev-vdW-DF2_zero_point_change_to_the_top_eV": -0.03, "rev-vdW-DF2_prefactor_over_the_top_at_300_°C_per_s": "7.9e+12", "log10_rate_constant_per_s": {"rev-vdW-DF2": [7.5, 8.5, 9.2], "r²SCAN+rVV10": [7.4, 8.4, 9.1], "optB88-vdW": [7.4, 8.4, 9.1], "RPBE": [8.1, 9.0, 9.6], "range": [0.7, 0.6, 0.5], "range_without_RPBE": [0.1, 0.1, 0.1]}}}, "in_rev-vdW-DF2": {"apart": {"CH2*": "C to 2 Ir", "CH*": "C to 3 Ir", "H*": "H to 1 Ir"}, "along_the_path": {"before": {"eV_against_the_top_on_the_structures_mesh": -0.09, "parting_C1–H3_Å": 1.11, "bonded": "C to 2 Ir"}, "top": {"eV_against_the_top_on_the_structures_mesh": 0.0, "parting_C1–H3_Å": 1.41, "bonded": "C to 3 Ir; H to 1 Ir"}, "after": {"eV_against_the_top_on_the_structures_mesh": -0.36, "parting_C1–H3_Å": 2.17, "bonded": "C to 3 Ir; H to 1 Ir"}}, "at_the_top": {"bonds_to_the_slab_Å": {"C1–Ir(s)": [2.02, 2.04, 2.12], "H3–Ir(s)": [1.69]}, "own_bonds_Å": {"C1–H2": 1.1}, "bader_charge_e": -0.27, "bader_charges_e": {"C1": -0.34, "H2": 0.07, "H3": 0.0}, "work_function_eV": {"the_layer_alone": 4.19, "with_it": 3.93}, "wavenumbers_cm-1": "542i 444 494 562 677 801 1080 1909 2988", "to_the_nearest_spectators_Å": ["C1–C(l) 2.81", "C1–C(l) 2.83", "H3–C(l) 3.23"], "structure_Å": "C1 0.00 0.00 1.26; H2 -0.01 0.19 2.34; H3 -0.01 -1.39 1.51; Ir(s) 0.01 -1.57 -0.17; Ir(s) -1.41 0.72 -0.02; Ir(s) 1.33 0.79 -0.03; C(l) 1.41 2.43 1.19; C(l) -2.83 -0.05 1.23; C(l) 2.66 -3.17 1.15"}}, "notes": ["On the clean face, the saddle's mode hardly changes the reacting C–H distance, so it's mainly another motion, such as a turn, a slide or an approach to the slab."], "doubts": ["Some of these results are doubtful; see the notes after them."], "notes_on_the_results": {"doubts": ["In rev-vdW-DF2 1 of 2 starts of CH2* on the clean face didn't stay as they were. The lowest of those became CH* + H*, 0.62 eV below the given state, which may be short-lived."]}, "run_times": ["a search for a fragment's layers with the learned potential PET-MAD (136 atoms): 1,180 s on 16 vCPUs (AMD EPYC).", "anneals by molecular dynamics, and relaxations with a learned potential, and not DFT (112 atoms): 98 s on one shared H100.", "relaxations with a learned potential, and not DFT (112 atoms): 1 s on one shared H100.", "rev-vdW-DF2 relaxation of a slab in our DFT code, 4 runs (112 atoms): 75 to 135 s each on 16 vCPUs (AMD EPYC).", "rev-vdW-DF2 single point on a slab in our DFT code, with a search for lower electronic states, 3 runs (112 to 115 atoms): 88 to 1,583 s each on 16 vCPUs (AMD EPYC, Intel Xeon).", "a search for a fragment's poses with the learned potential PET-MAD (99 atoms): 127 s on 16 vCPUs (AMD EPYC).", "a search for a step's saddles with the learned potential PET-MAD, 2 runs (99 to 115 atoms): 957 to 1,751 s each on 16 vCPUs (AMD EPYC).", "a search for a fragment's poses among spectators with the learned potential PET-MAD (115 atoms): 375 s on 16 vCPUs (Intel Xeon).", "rev-vdW-DF2 search for a saddle and its ends in our DFT code, with the learned potential PET-MAD choosing the steps (115 atoms): 971 s on 16 vCPUs (AMD EPYC).", "r²SCAN+rVV10 single point on a slab in our DFT code, with a search for lower electronic states, 2 runs (112 to 115 atoms): 234 to 251 s each on 16 vCPUs (AMD EPYC).", "optB88-vdW single point on a slab in our DFT code, with a search for lower electronic states, 2 runs (112 to 115 atoms): 73 to 85 s each on 16 vCPUs (AMD EPYC).", "RPBE single point on a slab in our DFT code, with a search for lower electronic states, 2 runs (112 to 115 atoms): 52 to 56 s each on 16 vCPUs (AMD EPYC).", "rev-vdW-DF2 force constants of an adsorbate by finite differences in our DFT code (115 atoms): 620 s on 16 vCPUs (AMD EPYC)."]}